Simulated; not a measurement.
{"formula": "VBO4", "space_group": "P-1", "property": "electric field gradients and quadrupole couplings", "method": {"name": "r²SCAN", "program": "dft", "known_error": "In our tests on 74 crystals, 83 quadrupole couplings of various elements lay typically 10% from the measured ones, and within 25% four times in five, though small ones can be far off."}, "notes": ["The gradients are for atoms at rest. Vzz is the tensor's principal value of largest size. A coupling is the size of eQVzz/h, for the isotope's tabulated quadrupole moment Q (Stone, IAEA, INDC(NDS)-0833, 2021). A site's number counts its element's sites in the structure's order.", "The remaining notes are on the crystal's structure and ground state.", "In our tests on thirteen oxides of pentavalent V, the gap in r²SCAN was from 13% narrower than the measured one to 30% wider, and more often wider."], "caution": "Some of these results are doubtful; see the notes after them.", "values": {"sites": {"V1": {"Vzz_1e21_V_per_m2": -2.71, "asymmetry": 0.93, "isotope": "51V", "quadrupole_coupling_size_MHz": 3.41, "highest_NQR_line_MHz": 0.663}, "V2": {"Vzz_1e21_V_per_m2": -3.33, "asymmetry": 0.66, "isotope": "51V", "quadrupole_coupling_size_MHz": 4.19, "highest_NQR_line_MHz": 0.858}, "V3": {"Vzz_1e21_V_per_m2": 5.63, "asymmetry": 0.2, "isotope": "51V", "quadrupole_coupling_size_MHz": 7.08, "highest_NQR_line_MHz": 1.51}, "B1": {"Vzz_1e21_V_per_m2": -0.26, "asymmetry": 0.67, "Vzz_axis": "towards a neighbouring O", "isotope": "11B", "quadrupole_coupling_size_MHz": 0.252, "highest_NQR_line_MHz": 0.135}, "B2": {"Vzz_1e21_V_per_m2": -0.4, "asymmetry": 0.17, "Vzz_axis": "at 27° to its shortest bond (to O)", "isotope": "11B", "quadrupole_coupling_size_MHz": 0.39, "highest_NQR_line_MHz": 0.196}, "B3": {"Vzz_1e21_V_per_m2": -0.49, "asymmetry": 0.82, "Vzz_axis": "at 31° to its shortest bond (to O)", "isotope": "11B", "quadrupole_coupling_size_MHz": 0.477, "highest_NQR_line_MHz": 0.264}, "O1": {"Vzz_1e21_V_per_m2": 6.7, "asymmetry": 0.26, "isotope": "17O", "quadrupole_coupling_size_MHz": 4.15, "highest_NQR_line_MHz": 1.23}, "O2": {"Vzz_1e21_V_per_m2": 6.71, "asymmetry": 0.11, "isotope": "17O", "quadrupole_coupling_size_MHz": 4.15, "highest_NQR_line_MHz": 1.24}, "O3": {"Vzz_1e21_V_per_m2": 7.19, "asymmetry": 0.1, "isotope": "17O", "quadrupole_coupling_size_MHz": 4.45, "highest_NQR_line_MHz": 1.33}, "O4": {"Vzz_1e21_V_per_m2": 6.65, "asymmetry": 0.41, "isotope": "17O", "quadrupole_coupling_size_MHz": 4.11, "highest_NQR_line_MHz": 1.2}, "O5": {"Vzz_1e21_V_per_m2": 7.04, "asymmetry": 0.08, "isotope": "17O", "quadrupole_coupling_size_MHz": 4.35, "highest_NQR_line_MHz": 1.3}, "O6": {"Vzz_1e21_V_per_m2": 7.39, "asymmetry": 0.25, "isotope": "17O", "quadrupole_coupling_size_MHz": 4.57, "highest_NQR_line_MHz": 1.36}, "O7": {"Vzz_1e21_V_per_m2": 6.5, "asymmetry": 0.27, "isotope": "17O", "quadrupole_coupling_size_MHz": 4.02, "highest_NQR_line_MHz": 1.19}, "O8": {"Vzz_1e21_V_per_m2": 5.85, "asymmetry": 0.41, "isotope": "17O", "quadrupole_coupling_size_MHz": 3.62, "highest_NQR_line_MHz": 1.05}, "O9": {"Vzz_1e21_V_per_m2": 6.68, "asymmetry": 0.61, "isotope": "17O", "quadrupole_coupling_size_MHz": 4.14, "highest_NQR_line_MHz": 1.17}, "O10": {"Vzz_1e21_V_per_m2": 6.11, "asymmetry": 0.49, "isotope": "17O", "quadrupole_coupling_size_MHz": 3.78, "highest_NQR_line_MHz": 1.09}, "O11": {"Vzz_1e21_V_per_m2": 6.08, "asymmetry": 0.07, "isotope": "17O", "quadrupole_coupling_size_MHz": 3.76, "highest_NQR_line_MHz": 1.13}, "O12": {"Vzz_1e21_V_per_m2": 7.04, "asymmetry": 0.21, "isotope": "17O", "quadrupole_coupling_size_MHz": 4.36, "highest_NQR_line_MHz": 1.3}}}, "structure": {"cell": {"a": 7.872, "b": 7.894, "c": 8.219, "alpha": 106.56, "beta": 116.89, "gamma": 93.32}, "sites": [["V", "2i", -0.0034, 0.3497, 0.2343], ["V", "2i", 0.3087, 0.1876, 0.9009], ["V", "2i", 0.4314, 0.7805, 0.5337], ["B", "2i", 0.0041, 0.7424, 0.4332], ["B", "2i", 0.3165, 0.9262, 0.1031], ["B", "2i", 0.3927, 0.4595, 0.2462], ["O", "2i", -0.0088, 0.2354, 0.3808], ["O", "2i", 0.0614, 0.4512, 0.6879], ["O", "2i", 0.1317, 0.1604, 0.6702], ["O", "2i", 0.1594, 0.7671, 0.0117], ["O", "2i", 0.2003, 0.8115, 0.4696], ["O", "2i", 0.2238, 0.4027, 0.2663], ["O", "2i", 0.2391, 0.0522, 0.9975], ["O", "2i", 0.344, 0.4076, 0.0447], ["O", "2i", 0.387, 0.0221, 0.3112], ["O", "2i", 0.4676, 0.6535, 0.3469], ["O", "2i", 0.4587, 0.6436, 0.6649], ["O", "2i", 0.4808, 0.867, 0.0823]], "relaxed_in": "r²SCAN", "starting_structure": "a calculated one from the Alexandria database"}, "ground_state": {"method": "r²SCAN", "program": "dft", "energy_above_hull_meV_per_atom": 47, "magnetic_order": "none"}, "notes_on_the_results": {"notes": ["By Löwdin's projections, B1's p orbital along the axis of Vzz holds 0.59 electrons, and the two across it 0.57 each on average; B2's p orbital along the axis of Vzz holds 0.60 electrons, and the two across it 0.57 each on average; B3's p orbital along the axis of Vzz holds 0.60 electrons, and the two across it 0.58 each on average. These counts move charge from anions to cations, so they compare only between sites with like neighbours, and to about 0.03 electron. In our tests an imbalance of under 0.2 electron followed the gradient poorly.", "Where the asymmetry is near 1, Vzz's sign and axis say little.", "The remaining notes are on the crystal's structure and ground state.", "Another structure of this formula, one from the Materials Project in space group I-4, lies 30 meV per atom below the crystal."]}, "run_times": {"this_property": ["r²SCAN single point with electric field gradients (36 atoms, 100 k-points): 34 s on 16 vCPUs (Intel Xeon).", "r²SCAN single point (36 atoms, 100 k-points): 34 s on 16 vCPUs (AMD EPYC).", "Together these used 18 vCPU-minutes."]}}